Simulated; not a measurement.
{"formula": "Ba2AgHfSe5", "space_group": "Cmc2_1", "property": "plasma frequency and Fermi velocity", "method": {"name": "r²SCAN+rVV10", "program": "The DFT code and BoltzTraP2 26.3.1", "known_error": "In our tests on 28 metals, its plasma frequencies missed the measured ones by 13% in the median and were mostly too high, most of all in the magnets Fe and FeSn, at 1.7 and 2.6 times the measured."}, "notes": ["BoltzTraP2 interpolated the bands from 555 irreducible k-points. The sums over the Fermi surface are at 300 K, without spin–orbit coupling. The plasma frequency is Drude's, unscreened. All electrons are taken to have one mean free path λ, which isn't calculated. Correlations that make electrons heavier are left out."], "structure": {"cell": {"a": 4.085, "b": 18.728, "c": 13.081}, "sites": [["Ag", "4a", 0, 0.0419, 0], ["Ba", "4a", 0, 0.3717, 0.1243], ["Ba", "4a", 0, 0.3826, 0.7453], ["Hf", "4a", 0, 0.2929, 0.4264], ["Se", "4a", 0, 0.0047, 0.6791], ["Se", "4a", 0, 0.1539, 0.4325], ["Se", "4a", 0, 0.1977, 0.0654], ["Se", "4a", 0, 0.2091, 0.7897], ["Se", "4a", 0, 0.4384, 0.3901]], "relaxed_in": "r²SCAN+rVV10", "starting_structure": "a calculated one from the Alexandria database"}, "values": {"plasma_frequency_eV": 1.44, "rms_fermi_velocity_1e5_m_per_s": 2.45, "resistivity_times_mean_free_path_1e-16_ohm_m2": 61.3, "lowest_plasma_frequency_eV": 0.52, "highest_plasma_frequency_eV": 2.0, "resistivity_times_mean_free_path_along_best_axis_1e-16_ohm_m2": 33.2, "resistivity_times_mean_free_path_along_worst_axis_1e-16_ohm_m2": 427}, "ground_state": {"method": "r²SCAN+rVV10", "program": "dft", "energy_above_hull_meV_per_atom": 84, "magnetic_order": "none"}, "notes_on_the_results": {"notes": ["The plasma frequency is 2.00 eV along a, 1.40 along c and 0.52 along b, with a root mean square of 1.44. On their own k-mesh, these sums have 0.37 states per eV and atom at the Fermi level.", "The resistivity times λ is 33.2 × 10⁻¹⁶ Ω m² along a, 60.6 along c and 427 along b, with a harmonic mean of 61.3."]}, "run_times": {"this_property": ["r²SCAN+rVV10 single point with band energies, 7 runs (18 atoms, 120 k-points): from 33 s (bands at 44 k-points) to 2.7 min (bands at 555 k-points) on 16 vCPUs (AMD EPYC), summing to 13 min.", "BoltzTraP2, band interpolation and Boltzmann transport, 4 runs (18 atoms, 6 bands): from 2 s (44 irreducible k-points) to 4 s (555 irreducible k-points) on 4 vCPUs (Intel Xeon), summing to 10 s.", "Together these used 3.5 vCPU-hours."]}}